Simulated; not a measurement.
{"formula": "YMgInGa", "space_group": "Pmmm", "property": "relaxed structure and formation energy", "method": {"name": "r²SCAN", "program": "dft", "known_error": "On alloys and other crystals with few anions or none in our tests, it missed measured formation enthalpies by 0.05 eV per atom and volumes by 1.5% on average. Its competing phases and elements may have used any of our builds. Put on one zero, their energies agreed within 0.13 meV per atom in nine of ten, but about one magnetic run in fifty ended in another state."}, "notes": ["A learned potential took the relaxation's first steps, and DFT finished it. No distortion of lower symmetry was looked for, except any that an order of spins or orbitals brings, so the crystal may be unstable against one.", "The hull is built from a list of measured and predicted phases of these elements, in the same method. Most of those were relaxed by a learned potential and then loosely by DFT, which in a few left the potential's cell as it was.", "In our tests the cohesive energies of 22 transition metals missed by 0.4 eV per atom on average, and a compound carries its elements' errors in proportion.", "The states at the Fermi level are averaged over about 0.1 eV.", "Our list of phases has no other structure of this formula, so none was compared."], "values": {"formation_energy_eV_per_atom": -0.49, "energy_above_hull_meV_per_atom": 58, "cohesive_energy_eV_per_atom": 3.26, "band_gap_eV": 0.0, "states_at_fermi_level_per_eV_per_atom": 0.29, "unenhanced_sommerfeld_coefficient_mJ_per_K2_per_mol_of_atoms": 0.68, "density_g_per_cm3": 5.59, "volume_Å3_per_atom": 22.12, "magnetic_order": "none", "dimensions_of_bonding": 3, "is_polar": false, "nearest_neighbours_Å": {"Mg–In": 3.11, "Y–Ga": 3.11}, "neighbours": {"Y": "4 Ga at 3.11 Å, 4 In at 3.16 Å and 4 Mg at 3.19 Å [cuboctahedron]", "Mg": "4 In at 3.11 Å, 4 Ga at 3.16 Å and 4 Y at 3.19 Å [cuboctahedron]", "In": "4 Mg at 3.11 Å, 4 Y at 3.16 Å and 4 Ga at 3.19 Å [cuboctahedron]", "Ga": "4 Y at 3.11 Å, 4 Mg at 3.16 Å and 4 In at 3.19 Å [cuboctahedron]"}, "lowest_mixture_of_other_formulas": [{"formula": "YMgIn2", "space_group": "P4/mmm", "share_of_atoms": 0.5, "formation_energy_eV_per_atom": -0.517, "structure_is_from": "Alexandria"}, {"formula": "YGa2", "space_group": "P6/mmm", "share_of_atoms": 0.375, "formation_energy_eV_per_atom": -0.773, "structure_is_from": "the Materials Project"}, {"formula": "Mg", "share_of_atoms": 0.125}], "energy_above_that_mixture_meV_per_atom": 58}, "structure": {"cell": {"a": 4.346, "b": 4.447, "c": 4.577}, "sites": [["Y", "1a", 0, 0, 0], ["Mg", "1g", 0, 0.5, 0.5], ["In", "1d", 0.5, 0, 0.5], ["Ga", "1f", 0.5, 0.5, 0]], "relaxed_in": "r²SCAN", "before_relaxation": {"source": "a calculated one from the Alexandria database", "space_group": "Pmmm", "cell": {"a": 4.381, "b": 4.453, "c": 4.599}, "sites": [["Y", "1a", 0, 0, 0], ["Mg", "1g", 0, 0.5, 0.5], ["In", "1d", 0.5, 0, 0.5], ["Ga", "1f", 0.5, 0.5, 0]]}}, "notes_on_the_results": {"notes": ["The formation energy is relative to hcp Y (ferromagnetic in r²SCAN, unlike the real metal; the moments lower that metal by about 40 meV per Y atom), hcp Mg, tetragonal In and α-Ga.", "No lower state came from starting with parallel or opposed spins."]}, "run_times": {"relaxation_and_ground_state": ["The learned potential PET-MAD, first guess at the structure, which DFT may not use (4 atoms): 14 s on 4 vCPUs (AMD EPYC).", "r²SCAN single point, 10 runs: from 7 s (4 atoms, 360 k-points, light settings) to 14 s (8 atoms, 180 k-points, spin-polarised, light settings) on 4 vCPUs (AMD EPYC), summing to 1.7 min.", "r²SCAN relaxation (4 atoms, 400 k-points, 5 steps): 14 s on 4 vCPUs (AMD EPYC).", "r²SCAN relaxation (4 atoms, 2,420 k-points, 5 steps): 15 s on 16 vCPUs (AMD EPYC).", "r²SCAN single point with band energies (4 atoms, 490 k-points, bands at 420 k-points): 15 s on 4 vCPUs (AMD EPYC).", "Together these used 14 vCPU-minutes."]}}